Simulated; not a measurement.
{"formula": "K2GeSe3", "space_group": "P-1", "property": "spin–orbit splittings at the band edges", "method": {"name": "r²SCAN with spin–orbit coupling", "program": "dft", "known_error": "In our tests on 11 semiconductors with no atom heavier than tellurium, r²SCAN's split-off energies were typically 5% under the measured ones (in Carrier and Wei, arXiv:cond-mat/0403409), while its gaps are usually too narrow, and its spin splittings have had only one test against measurement (Sakano et al., arXiv:1205.3005)."}, "notes": ["The bands, and so the gap, were made self-consistent with spin–orbit coupling, with no atom moved.", "The crystal has an inversion, which with time reversal keeps every level twofold, so no band's spins are split.", "Coordinates of k are in the reciprocal axes of the conventional cell.", "The remaining notes are on the crystal's structure and ground state.", "The gap in r²SCAN+rVV10 is typically 20 to 30% too narrow, by our tests."], "structure": {"cell": {"a": 6.811, "b": 7.371, "c": 8.497, "alpha": 74.47, "beta": 72.64, "gamma": 66.77}, "sites": [["K", "2i", 0.1004, 0.2023, 0.1176], ["K", "2i", 0.3563, 0.5368, 0.3146], ["Ge", "2i", 0.3594, 0.0596, 0.6872], ["Se", "2i", 0.1564, 0.3874, 0.716], ["Se", "2i", 0.2761, 0.9552, 0.4705], ["Se", "2i", 0.3708, 0.8132, 0.921]], "relaxed_in": "r²SCAN+rVV10", "starting_structure": "a calculated one from the Materials Project"}, "values": {"r²SCAN_gap_without_the_coupling_eV": 2.05, "r²SCAN_gap_with_the_coupling_eV": 2.04, "valence_top_at": "near k = (0.04, 0.38, 0.38)", "conduction_bottom_at": "near k = (0.15, 0.5, 0)", "valence_spin_splitting_meV": 0, "valence_spin_splitting_coefficient_α_eV_Å": 0, "conduction_spin_splitting_meV": 0, "conduction_spin_splitting_coefficient_α_eV_Å": 0}, "ground_state": {"method": "r²SCAN+rVV10", "program": "dft", "energy_above_hull_meV_per_atom": 0, "magnetic_order": "none"}, "notes_on_the_results": {"notes": ["Without the coupling, neither edge is a threefold level that lies clear of the other bands, so no split-off energy is given."]}, "run_times": {"this_property": ["r²SCAN single point, 2 runs (12 atoms): 11 s (36 k-points) and 33 s (120 k-points) on 4 vCPUs (Intel Xeon 6975P-C).", "r²SCAN single point with band energies (12 atoms, 36 k-points, bands at 106 k-points): 25 s on 4 vCPUs (Intel Xeon 6975P-C).", "r²SCAN single point with band energies, 2 runs (12 atoms, 36 k-points): 9 s (bands at 45 k-points) and 24 s (bands at 53 k-points) on 16 vCPUs (AMD EPYC).", "r²SCAN+SOC single point with band energies (12 atoms, 36 k-points, with a search for the band edges over many further k-points): 23 s on 16 vCPUs (AMD EPYC).", "Together these used 20 vCPU-minutes."]}}